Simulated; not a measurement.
{"formula": "H2TeO4", "space_group": "P2_1/c", "property": "spin–orbit splittings at the band edges", "method": {"name": "r²SCAN with spin–orbit coupling", "program": "dft", "known_error": "In our tests on 11 semiconductors with no atom heavier than tellurium, r²SCAN's split-off energies were typically 5% under the measured ones (in Carrier and Wei, arXiv:cond-mat/0403409), while its gaps are usually too narrow, and its spin splittings have had only one test against measurement (Sakano et al., arXiv:1205.3005)."}, "notes": ["The bands, and so the gap, were made self-consistent with spin–orbit coupling, with no atom moved.", "The crystal has an inversion, which with time reversal keeps every level twofold, so no band's spins are split.", "The remaining notes are on the crystal's structure and ground state.", "The gap in r²SCAN+rVV10 is typically 20 to 30% too narrow, by our tests."], "values": {"r²SCAN_gap_without_the_coupling_eV": 2.67, "r²SCAN_gap_with_the_coupling_eV": 2.68, "valence_top_at": "Γ", "conduction_bottom_at": "Γ", "valence_spin_splitting_meV": 0, "valence_spin_splitting_coefficient_α_eV_Å": 0, "conduction_spin_splitting_meV": 0, "conduction_spin_splitting_coefficient_α_eV_Å": 0}, "structure": {"cell": {"a": 5.842, "b": 4.847, "c": 5.222, "beta": 116.84}, "sites": [["H", "4e", 0.3984, 0.2407, 0.3054], ["Te", "2a", 0, 0, 0], ["O", "4e", 0.1131, 0.6846, 0.8624], ["O", "4e", 0.3419, 0.1346, 0.1273]], "relaxed_in": "r²SCAN+rVV10", "starting_structure": "a calculated one from the Open Quantum Materials Database"}, "ground_state": {"method": "r²SCAN+rVV10", "program": "dft", "energy_above_hull_meV_per_atom": 0, "magnetic_order": "none"}, "notes_on_the_results": {"notes": ["Without the coupling, neither edge is a threefold level that lies clear of the other bands, so no split-off energy is given."]}, "run_times": {"this_property": ["r²SCAN single point, 2 runs (14 atoms): 7 s (72 k-points) and 8 s (308 k-points) on 4 vCPUs.", "r²SCAN single point with band energies (14 atoms, 72 k-points, bands at 162 k-points): 5 s on 16 vCPUs (AMD EPYC).", "r²SCAN single point with band energies (14 atoms, 72 k-points, bands at 5 k-points): 8 s on 4 vCPUs (Intel Xeon).", "r²SCAN+SOC single point with band energies (14 atoms, 72 k-points, with a search for the band edges over many further k-points): 5 s on 16 vCPUs (AMD EPYC).", "Together these used 4.2 vCPU-minutes."]}}